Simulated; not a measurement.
{"formula": "Fe7C3", "space_group": "Pnma", "property": "orbital make-up of the electronic states", "method": {"name": "r²SCAN, with Löwdin's projections of the states", "program": "our DFT code", "known_error": "In our tests on 61 crystals, our DFT code and VASP agreed within 0.05 eV on a centre and 1 point on a share nine times in ten, but another choice of orbitals often changes a share by 10 to 60% of itself, and typically moves a centre by 0.1 eV, or by 0.3 for an early metal's d and 0.7 for a metal's p."}, "notes": ["Our DFT code projects the states on free atoms' orbitals, made orthogonal by Löwdin's method, and our own script averages over energy, so counts and shares are approximate.", "A shell's centre is the mean energy of the middle 80% of its filled states, over all its element's atoms, and its marks are the means around their 10% and 90% points. Its count includes its share of the bonds, so a formally empty shell has one too.", "Energies are from the Fermi level, and states are counted down to −12 eV, or −17 for C 2p. A shell may have gaps between its marks, so its centre is a mean and needn't be a level. Weight in a distant band can pull a mark far out, and the centre too.", "Densities of states are of both spins, and are converged to about 5%, except beside narrow peaks and in dips. Those at the Fermi level are averaged over about 0.1 eV, so beside a steep edge they take in its tail.", "The rest of the states lies in shells that aren't named, such as most elements' outer s, or in no orbital, as between the atoms. Most metals' empty p shells aren't projected on, so their neighbours' counts and shares take in part of that weight.", "The remaining notes are on the crystal's structure and ground state.", "r²SCAN puts the magnetic metals Cr, Fe and Co too low in energy beside many of their compounds, so one that has been made can seem unstable, most of all where that element is among its competing phases.", "r²SCAN can give a metal moments that are too large, or that the real one lacks, and can choose the wrong order."], "values": {"filled_shells": {"Fe 3d": {"electrons_per_atom": 6.7, "centre_eV": -2.95, "lower_mark_eV": -5.7, "upper_mark_eV": -1.0}, "C 2p": {"electrons_per_atom": 3.5, "centre_eV": -5.8, "lower_mark_eV": -7.7, "upper_mark_eV": -2.8}}, "states_at_the_fermi_level_per_eV_per_atom": 0.46, "mean_states_per_eV_per_atom_in_ranges_from_the_fermi_level": {"−1.5 to 0 eV": 0.69, "−0.3 to 0 eV": 0.43, "0 to 0.3 eV": 0.55, "0 to 1.5 eV": 0.76}, "shares_at_the_fermi_level_percent": {"Fe 3d": 85, "C 2p": 9, "the rest": 5}, "states_at_the_fermi_level_per_eV_per_atom_of_its_element": {"Fe 3d": 0.56, "C 2p": 0.14}}, "structure": {"cell": {"a": 4.502, "b": 6.856, "c": 11.815}, "sites": [["Fe", "4c", 0.0767, 0.25, 0.1271], ["Fe", "4c", 0.2521, 0.25, 0.9164], ["Fe", "4c", 0.2543, 0.25, 0.7042], ["Fe", "8d", 0.0727, 0.066, 0.3109], ["Fe", "8d", 0.25, 0.5657, 0.0208], ["C", "4c", 0.472, 0.25, 0.0633], ["C", "8d", 0.0305, 0.0274, 0.8447]], "relaxed_in": "r²SCAN", "starting_structure": "a calculated one from the Materials Project"}, "ground_state": {"method": "r²SCAN", "program": "our DFT code", "energy_above_hull_meV_per_atom": 189, "magnetic_order": "ferromagnetic"}, "notes_on_the_results": {"notes": ["Within 1.5 eV of the Fermi level the density of states, per eV and atom and averaged over about 0.1 eV, is highest (1.29) at the lower end of that range. Within 1.5 eV of the Fermi level it is lowest (0.39) at −0.10 eV."]}, "run_times": {"this_property": ["Our DFT code, r²SCAN single point with density of states (40 atoms, 120 k-points, 900-point k-mesh for the density of states, spin-polarised): 7.0 min on 16 vCPUs (AMD EPYC)."]}}